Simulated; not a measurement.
{"material": "amorphous Si₇₇La₁₃K₁₀ oxide", "family": "silicate glasses and oxynitrides", "design": {"base": "Si", "second": "La", "second_percent": 13, "third": "K", "third_percent": 10, "fourth": null, "fourth_percent": 0, "nitrogen": 0}, "nominal_atomic_percent": {"K": 3.59, "La": 4.67, "O": 64.09, "Si": 27.65}, "method": "The learned potential PET-MAD-S 1.6 cooled 6 melts of about 98 atoms (starting temperature 4000 to 4500 K) at 88 to 98 K/ps, with its pressure corrected to DFT's, to 45% of their starting temperature, and then to 300 K in a few ps. r²SCAN+rVV10 then relaxed each glass's atoms and volume at 0 K. Springs kept the hot anions from pairing. So fast a quench leaves more disorder than a real glass has, and the composition may really crystallise or unmix. VASP then calculated the cells in r²SCAN+rVV10 at one k-point, without spin. A cell counts as relaxed if no force is over 0.15 eV/Å. A learned potential proposes how the ions follow a strain or a field, and directions in which it slides are pinned. That can leave one cell's modulus a fifth too high. The moduli are Voigt's averages, an upper bound. Neighbours are counted within 1.32 times the cation's usual distance to its three nearest anions, and their means are over the cations. The mean bond length averages each kind of bond's median. The formation energy is from the elements' crystals and molecules, whose runs had their own cutoff and k-meshes, with no correction. ε∞ and the Born charges are plain r²SCAN's. The spectrum is VASP's r²SCAN+U, with a U of 3 eV on La's 4f shell, in Dudarev's form. It is of independent electrons on a 2×2×2 mesh, with the empty bands raised by HSE06's shift from r²SCAN+U's levels. Tauc's line is fitted where α is 30,000 to 200,000 per cm, and no gap is given where it ends well below the cells' lowest transitions. The index is at 633 nm, from ε∞ in a finite field, with that spectrum's dispersion.", "check_against_measurements": {"summary": "Against measurements on dense films and bulk glasses of oxides and oxynitrides, this method's mean error, and its root-mean-square error in a change, were: density 1% low and 5% (45 cases); Young's modulus 18% low and 21% (29 cases); index 1% high and 3% (34 cases); dielectric constant κ 3% low and 37% (76 cases); Tauc gap 13% low and 23% (31 cases, and 1 with no value). Over amorphous materials of all sorts, they were 1% high and 2% for 50 bond lengths, and 1% high and 13% for 53 coordination numbers. No formation energy or thermal conductivity was compared. Those cases had no U on La, so the Tauc gap and the index with it haven't been compared with measurements.", "properties": {"density": {"bar": "met", "least_change_taken_as_resolved": "12%"}, "Young's modulus": {"bar": "missed, with an error in a change of 21% (23% among films), against a bar of 11% and 64% for predicting no change", "least_change_taken_as_resolved": "26%"}, "refractive index": {"bar": "missed, with an error in a change of 4.1% among films, against a bar of 3.5% and 19% for predicting no change", "least_change_taken_as_resolved": "7%"}, "dielectric constant κ": {"bar": "missed, with an error in a change of 37% (45% among films), against a bar of 15% and 90% for predicting no change", "least_change_taken_as_resolved": "45%"}, "Tauc gap": {"bar": "missed, with an error in a change of 23%, against a bar of 9% and 39% for predicting no change", "least_change_taken_as_resolved": "26%"}, "mean bond length": {"bar": "missed, with an error in a change of 2.7% among films, against a bar of 2% and 22% for predicting no change", "least_change_taken_as_resolved": "4%"}, "mean coordination number": {"bar": "missed, with an error in a change of 13% (15% among films), against a bar of 10% and 69% for predicting no change", "least_change_taken_as_resolved": "17%"}}}, "density_g_per_cm3": {"mean": 2.843, "standard_error": 0.029, "cells": 6}, "youngs_modulus_gpa": {"mean": 57.732, "standard_error": 3.445, "cells": 6}, "refractive_index": {"mean": 1.545, "standard_error": 0.004, "cells": 4}, "static_dielectric_constant": {"mean": 6.261, "standard_error": 0.366, "cells": 4}, "tauc_gap_ev": {"mean": 6.654, "standard_error": 0.1, "cells": 4}, "mean_coordination": {"mean": 4.675, "standard_error": 0.024, "cells": 6}, "mean_bond_length_angstrom": {"mean": 1.999, "standard_error": 0.01, "cells": 6}, "formation_energy_ev_per_atom": {"mean": -3.058, "standard_error": 0.007, "cells": 6}, "reuss_lower_bound_on_youngs_modulus_gpa": 44.835, "neighbours": {"K": {"O": {"number": 7.81, "median_distance_angstrom": 3.012}}, "La": {"O": {"number": 6.296, "median_distance_angstrom": 2.472}}, "O": {"K": {"number": 0.433, "median_distance_angstrom": 3.012}, "La": {"number": 0.449, "median_distance_angstrom": 2.472}, "Si": {"number": 1.734, "median_distance_angstrom": 1.623}}, "Si": {"O": {"number": 4.006, "median_distance_angstrom": 1.623}}}, "spectrum": {"note": "Near and below the gap it includes the defect states that so fast a quench leaves.", "photon_energy_ev": [5.7, 6.2, 6.7, 7.2, 7.7, 8.2, 8.7, 9.2, 9.7], "epsilon_2": [0.003, 0.012, 0.037, 0.115, 0.325, 0.654, 1.071, 1.353, 1.513]}, "notes_on_the_results": {"remarks": ["HSE06's highest filled and lowest empty levels at Γ, which may be a defect's, lie 5.89, 5.53, 5.89, 5.71 eV apart in the cells. It puts the six levels on each side of the gap 1.13 eV further apart, on average, than r²SCAN+U does.", "Tauc's line is fitted to the cells' mean r²SCAN+U spectrum of independent electrons, raised by that much, where α is 30,000 to 200,000 cm⁻¹. α first reaches 10,000 cm⁻¹ at 6.85 eV and 100,000 cm⁻¹ at 7.95 eV.", "The cells' own indices are 1.544, 1.546, 1.536, 1.553, and those cells' mean density is 2.800 g/cm³."]}, "run_times": ["melt and quench on the learned potential PET-MAD-S 1.6 (with VASP's single points, to correct its pressure), 6 runs (97 to 101 atoms): 6,607 to 11,699 s each on 4 vCPUs (AMD EPYC).", "r²SCAN+rVV10 relaxation in VASP, 6 runs (97 to 101 atoms): 301 to 1,239 s each on 16 vCPUs (AMD EPYC, Intel Xeon).", "r²SCAN response to a field in VASP, 4 runs (97 to 101 atoms): 1,589 to 2,912 s each on 16 vCPUs (AMD EPYC, Intel Xeon).", "r²SCAN+rVV10 force constants in VASP, 4 runs (97 to 101 atoms): 558 to 1,095 s each on 16 vCPUs (AMD EPYC, Intel Xeon).", "r²SCAN+rVV10 elastic constants in VASP, 6 runs (97 to 101 atoms): 804 to 1,981 s each on 16 vCPUs (AMD EPYC, Intel Xeon).", "HSE06 levels in VASP, 4 runs (97 to 101 atoms): 173 to 365 s each on 16 vCPUs (AMD EPYC, Intel Xeon).", "r²SCAN response to a field in VASP (again, by damped steps, as the Born charges had missed their sum rule) (97 atoms): 3,077 s on 16 vCPUs (AMD EPYC).", "r²SCAN+U levels in VASP, 4 runs (97 to 101 atoms): 178 to 483 s each on 4 vCPUs (AMD EPYC, Intel Xeon).", "r²SCAN+U optical spectrum in VASP, 4 runs (97 to 101 atoms): 497 to 938 s each on 16 vCPUs (AMD EPYC)."]}